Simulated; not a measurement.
{"formula": "La2YCu6", "space_group": "P6/mmm", "property": "optical response and colour of a metal", "method": {"name": "r²SCAN", "program": "dft", "known_error": "In our tests on 21 metals, its reflectance near 633 nm missed the measured one by 4 percentage points in the median, but by 19 to 28 in copper, TiN and AuAl₂, and in an earlier test by 38 in VN."}, "notes": ["The spectrum is that of independent particles, without local fields or spin–orbit coupling. The free electrons' damping isn't calculated, but taken as 0.1 eV. The transitions between bands are smeared by 0.1 eV, and their lifetimes, which would smooth peaks and dips, are left out.", "A reflectance is a flat surface's at normal incidence, and the colour is that of its mirror reflection in daylight. They and ε are means over polarisations. The film is free-standing and has that mean ε, and the sunlight is AM1.5G. The sphere is far smaller than the wavelength, and a value for a range is a mean over photon energy. The dip is the lowest clear local minimum from 390 to 750 nm, and its place is only rough.", "r²SCAN puts the filled d bands of Cu too high, so any transitions from them begin too low, in a true metal by some tenths of an eV. r²SCAN misplaces the f levels of La, so the transitions from or to them are unreliable.", "The lowest plasmon is taken as the first energy at which ε₁ rises through zero with an ε₂ under 2, or under 5 if that zero is sharp. The strongest peak of energy loss can lie far higher. Over 8 eV ε₁ often grazes zero, so the plasmon can be many eV wide, and another zero could have counted. Its energy hasn't been tested against measurement."], "structure": {"cell": {"a": 7.4, "c": 3.751}, "sites": [["La", "2c", "1/3", "2/3", 0], ["Y", "1a", 0, 0, 0], ["Cu", "6k", 0.3294, 0, 0.5]], "relaxed_in": "r²SCAN", "starting_structure": "a calculated one from the Alexandria database"}, "values": {"unscreened_plasma_energy_of_free_electrons_eV": 4.88, "least_unscreened_plasma_energy_over_polarisations_eV": 4.3, "polarisation_of_plasmon_and_onset": "across c", "lowest_plasmon_eV": 11.94, "interband_onset_eV": null, "reflectance_percent": {"450 nm": 43, "550 nm": 61, "633 nm": 78, "650 nm": 79}, "permittivity_at_633_nm": {"ε1": -13, "ε2": 7.4}, "dip_in_reflectance": {"wavelength_nm": 490, "reflectance_percent": 40}, "interband_ε2": {"0.5 eV": 63, "0.75 eV": 54, "1 eV": 45, "1.25 eV": 42, "1.5 eV": 22, "2 eV": 6.5, "3 eV": 9.9, "5 eV": 4.7}, "plasmonic_quality_−ε1/ε2_at_633_nm": 1.8, "colour_CIELAB": {"L*": 83, "a*": 13, "b*": 19, "C*": 22}, "sunlight_absorbed_by_an_opaque_piece_percent": 31, "daylight_through_a_10_nm_film_percent": 51, "width_of_hyperbolic_range_eV": 0.0, "absorption_of_a_small_sphere_in_water_um2_per_um3": {"400 to 700 nm": 26, "700 to 1350 nm": 3.0}, "mean_interband_ε2_from_800_to_2500_nm": 45}, "ground_state": {"method": "r²SCAN", "program": "dft", "energy_above_hull_meV_per_atom": 15, "magnetic_order": "none"}, "notes_on_the_results": {"notes": ["The free electrons' plasma energy is 4.88 eV (5.2 across c and 4.3 along c). The plasmon is given for light polarised across c, where the crystal conducts best. That polarisation's ε₁ first rises through zero at 5.83 eV, but with an ε₂ of 3.4 that is too damped to count as a plasmon. With such a loss a zero counts only if its width is under a fifth of its energy, and this one's width is 2.22 eV. The lowest zero that is sharp, or has little loss, is the plasmon at 11.94 eV.", "Up to 8 eV, the mean ε₂ of the transitions between bands has local peaks of 10 at 2.9 eV and 5.2 at 6.3 eV. For light polarised across c, the ε₂ of the transitions between bands is already over 1 at 0.3 eV, the lowest energy that is looked at, so no onset is given. A clear window, in which it stays under 1 just above the plasmon, is looked for only where the plasmon lies under 5 eV.", "At 633 nm, depending on the polarisation, it reflects 81% across c and 74% along c, a contrast of 6 points by the unrounded values.", "Between 0.5 and 5 eV, a small sphere of it in water absorbs with its most prominent peak at 2.31 eV, where its cross-section for each volume is 47 μm² per μm³ and ε is −4.1 + 5.1i for the polarisation that absorbs most. By 5 eV that cross-section has risen further, to 108. The sphere's plasmon needs ε₁ near −3.5 and a small ε₂.", "From 2.53 eV to 3.33 eV, ε₁ is negative for one polarisation and positive for another, and that is the widest of several such stretches. But to count as hyperbolic it has to be larger in size than ε₂ in both, and no such range is 0.05 eV wide. Within that stretch it comes nearest at 2.84 eV, where ε is −2.8 + 11i across c and 2.6 + 9.5i along c."]}, "run_times": {"this_property": ["r²SCAN single point with independent-particle optics (9 atoms, 432 k-points, 159 bands, k·p interpolation between the k-points): 1.7 min on 4 vCPUs (AMD EPYC)."]}}